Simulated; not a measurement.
{"material": "amorphous Sr₀.₆La₀.₄O₁.₂ on 4H-SiC", "family": "amorphous insulators on GaN and silicon carbide", "design": {"channel": "4H-SiC", "host": "Sr", "guest": "La", "share": 0.4, "nitrogen": 0}, "what": "one periodic stack of amorphous Sr₀.₆La₀.₄O₁.₂ and 4H-SiC(0001), with two interfaces", "formula": "La16Sr24C120H24O60Si120", "method": "Quenched from the melt with the learned potential PET-MAD, and partly relaxed in r²SCAN with the channel's inner planes held. The barriers use this stack's line-up, HSE06 edges for the channel, and dielectric-dependent PBE0 edges for the vibrating glass. The channel is two mirrored halves, whose backs are capped with hydrogen and face each other across a gap.", "check_against_measurements": {"summary": "Barriers for holes were compared with 18 photoemission values from three groups, mostly of simple oxides on GaN. A change of insulator within one group's values was 0.63 eV off, against 1.03 eV for predicting no change, but among the metal oxides alone it was hardly better than predicting no change. Barriers for electrons failed the same check (1.6 eV off, no better than no change), and oxynitrides, the interface's own dipole and the other properties are unchecked.", "properties": {"barrier for holes": {"bar": "missed, with an error in a change of 0.63 eV, where 0.5 was allowed and predicting no change gives 1.03", "least_change_taken_as_resolved": "0.65 eV"}}, "failed": {"barrier for electrons": "an error in a change of 1.63 eV, against a bar of 0.50 and 1.60 for predicting no change"}}, "known_limit": "Against 12 measured cases on GaN and SiC, ten of this method's conduction edges were within about 0.8 eV, as often high as low. MgO's was about 3 eV too low, and that of an oxide of Al and Ti 1.5 eV too high. So a change in the barrier for electrons between insulators was no better than predicting none.", "caveats": ["By our own rule, a cell is partly crystallised if its cations' strongest Bragg peak is over half a perfect crystal's. Glassy ones have 0.15 to 0.4 of it, and some lie between.", "The hybrid's gaps of these glasses can miss those of real films by about 2 eV either way. Silica's is 9.9 eV against a measured 8.9 (Afanas'ev and Stesmans, 2000), and MgO's barriers on GaN are 2.3 eV for holes and 0.1 for electrons, against a measured 1.2 and 2.8 (Supardan and colleagues, 2019)."], "quench_ps": 13.8, "partly_crystallised": false, "strongest_bragg_peak_of_the_cations": 0.337, "barriers_ev": {"electrons": -0.57, "holes": 1.887}, "r2scan_gap_at_one_k_point_ev": 1.622, "largest_force_left_ev_angstrom": 0.138, "structure_from_learned_potential": {"lattice_angstrom": [[9.228, 5.328, 0.0], [-9.228, 5.328, 0.0], [0.0, 0.0, 49.042]], "sites_fractional": [["Si", 0.0006, 0.5007, 0.5608], ["Si", 0.1676, 0.8417, 0.5584], ["Si", 0.0044, 0.0037, 0.5592], ["Si", 0.1776, 0.3348, 0.5605], ["Si", 0.3299, 0.6701, 0.5605], ["Si", 0.3366, 0.1687, 0.5537], ["Si", 0.5051, 0.5032, 0.5609], ["Si", 0.6651, 0.8328, 0.5598], ["Si", 0.4973, 0.9995, 0.5585], ["Si", 0.6701, 0.3311, 0.5592], ["Si", 0.8354, 0.6695, 0.5604], ["Si", 0.835, 0.1652, 0.5603], ["C", 0.1646, 0.6698, 0.5467], ["C", 0.3345, 0.0012, 0.5442], ["C", 0.169, 0.1684, 0.5449], ["C", 0.338, 0.5047, 0.5473], ["C", 0.4985, 0.8333, 0.5463], ["C", 0.5051, 0.3374, 0.5461], ["C", 0.6686, 0.6675, 0.5466], ["C", 0.8347, 0.0002, 0.5467], ["C", 0.6684, 0.1651, 0.5461], ["C", 0.8348, 0.5009, 0.5469], ["C", 0.9996, 0.8354, 0.5459], ["C", 0.0049, 0.3341, 0.5479], ["Si", 0.1659, 0.6669, 0.5081], ["Si", 0.3334, 0.9998, 0.5064], ["Si", 0.1666, 0.167, 0.5069], ["Si", 0.3344, 0.5013, 0.5084], ["Si", 0.4996, 0.8329, 0.5079], ["Si", 0.501, 0.3345, 0.5073], ["Si", 0.6668, 0.6667, 0.5081], ["Si", 0.8333, 0.9999, 0.5081], ["Si", 0.6674, 0.1663, 0.5077], ["Si", 0.8339, 0.5004, 0.5082], ["Si", 0.9992, 0.8331, 0.5077], ["Si", 0.001, 0.3336, 0.5086], ["C", 0.1667, 0.5, 0.4947], ["C", 0.3333, 0.8333, 0.4947], ["C", 0.1667, 1.0, 0.4947], ["C", 0.3333, 0.3333, 0.4947], ["C", 0.5, 0.6667, 0.4947], ["C", 0.5, 0.1667, 0.4947], ["C", 0.6667, 0.5, 0.4947], ["C", 0.8333, 0.8333, 0.4947], ["C", 0.6667, 1.0, 0.4947], ["C", 0.8333, 0.3333, 0.4947], ["C", 0.0, 0.6667, 0.4947], ["C", 0.0, 0.1667, 0.4947], ["Si", 0.1667, 0.5, 0.4561], ["Si", 0.3333, 0.8333, 0.4561], ["Si", 0.1667, 1.0, 0.4561], ["Si", 0.3333, 0.3333, 0.4561], ["Si", 0.5, 0.6667, 0.4561], ["Si", 0.5, 0.1667, 0.4561], ["Si", 0.6667, 0.5, 0.4561], ["Si", 0.8333, 0.8333, 0.4561], ["Si", 0.6667, 1.0, 0.4561], ["Si", 0.8333, 0.3333, 0.4561], ["Si", 0.0, 0.6667, 0.4561], ["Si", 0.0, 0.1667, 0.4561], ["C", 0.1667, 0.6667, 0.4433], ["C", 0.3333, 0.0, 0.4433], ["C", 0.1667, 0.1667, 0.4433], ["C", 0.3333, 0.5, 0.4433], ["C", 0.5, 0.8333, 0.4433], ["C", 0.5, 0.3333, 0.4433], ["C", 0.6667, 0.6667, 0.4433], ["C", 0.8333, 0.0, 0.4433], ["C", 0.6667, 0.1667, 0.4433], ["C", 0.8333, 0.5, 0.4433], ["C", 0.0, 0.8333, 0.4433], ["C", 0.0, 0.3333, 0.4433], ["Si", 0.1667, 0.6667, 0.4048], ["Si", 0.3333, 0.0, 0.4048], ["Si", 0.1667, 0.1667, 0.4048], ["Si", 0.3333, 0.5, 0.4048], ["Si", 0.5, 0.8333, 0.4048], ["Si", 0.5, 0.3333, 0.4048], ["Si", 0.6667, 0.6667, 0.4048], ["Si", 0.8333, 0.0, 0.4048], ["Si", 0.6667, 0.1667, 0.4048], ["Si", 0.8333, 0.5, 0.4048], ["Si", 0.0, 0.8333, 0.4048], ["Si", 0.0, 0.3333, 0.4048], ["C", 1.0, 0.5, 0.392], ["C", 0.1667, 0.8333, 0.392], ["C", 0.0, 0.0, 0.392], ["C", 0.1667, 0.3333, 0.392], ["C", 0.3333, 0.6667, 0.392], ["C", 0.3333, 0.1667, 0.392], ["C", 0.5, 0.5, 0.392], ["C", 0.6667, 0.8333, 0.392], ["C", 0.5, 1.0, 0.392], ["C", 0.6667, 0.3333, 0.392], ["C", 0.8333, 0.6667, 0.392], ["C", 0.8333, 0.1667, 0.392], ["Si", 1.0, 0.5, 0.3534], ["Si", 0.1667, 0.8333, 0.3534], ["Si", 0.0, 0.0, 0.3534], ["Si", 0.1667, 0.3333, 0.3534], ["Si", 0.3333, 0.6667, 0.3534], ["Si", 0.3333, 0.1667, 0.3534], ["Si", 0.5, 0.5, 0.3534], ["Si", 0.6667, 0.8333, 0.3534], ["Si", 0.5, 1.0, 0.3534], ["Si", 0.6667, 0.3333, 0.3534], ["Si", 0.8333, 0.6667, 0.3534], ["Si", 0.8333, 0.1667, 0.3534], ["C", 0.1667, 0.6667, 0.3406], ["C", 0.3333, 0.0, 0.3406], ["C", 0.1667, 0.1667, 0.3406], ["C", 0.3333, 0.5, 0.3406], ["C", 0.5, 0.8333, 0.3406], ["C", 0.5, 0.3333, 0.3406], ["C", 0.6667, 0.6667, 0.3406], ["C", 0.8333, 0.0, 0.3406], ["C", 0.6667, 0.1667, 0.3406], ["C", 0.8333, 0.5, 0.3406], ["C", 0.0, 0.8333, 0.3406], ["C", 0.0, 0.3333, 0.3406], ["H", 0.1667, 0.6667, 0.3188], ["H", 0.3333, 0.0, 0.3188], ["H", 0.1667, 0.1667, 0.3188], ["H", 0.3333, 0.5, 0.3188], ["H", 0.5, 0.8333, 0.3188], ["H", 0.5, 0.3333, 0.3188], ["H", 0.6667, 0.6667, 0.3188], ["H", 0.8333, 0.0, 0.3188], ["H", 0.6667, 0.1667, 0.3188], ["H", 0.8333, 0.5, 0.3188], ["H", 0.0, 0.8333, 0.3188], ["H", 0.0, 0.3333, 0.3188], ["Si", 0.001, 0.507, 0.9985], ["Si", 0.1676, 0.8385, 0.0002], ["Si", 0.0032, 0.0013, 0.0009], ["Si", 0.1667, 0.3319, 0.9987], ["Si", 0.33, 0.6632, 0.9982], ["Si", 0.3369, 0.1689, 0.9986], ["Si", 0.5032, 0.5003, 0.9992], ["Si", 0.663, 0.8306, 0.0103], ["Si", 0.4987, 0.9976, 0.9982], ["Si", 0.6675, 0.3326, 0.999], ["Si", 0.8361, 0.677, 0.0001], ["Si", 0.8288, 0.1628, 0.9994], ["C", 0.1677, 0.6689, 0.0123], ["C", 0.3364, 0.0026, 0.0125], ["C", 0.1688, 0.1679, 0.0126], ["C", 0.3338, 0.4993, 0.0118], ["C", 0.4957, 0.831, 0.0128], ["C", 0.5021, 0.3341, 0.0124], ["C", 0.6664, 0.6656, 0.0144], ["C", 0.8331, 0.9993, 0.0134], ["C", 0.6652, 0.1647, 0.0123], ["C", 0.8331, 0.5044, 0.0116], ["C", 0.0014, 0.8364, 0.0139], ["C", 0.9979, 0.3338, 0.0111], ["Si", 0.1665, 0.6665, 0.0509], ["Si", 0.3342, 0.0012, 0.0509], ["Si", 0.1679, 0.1672, 0.0511], ["Si", 0.3328, 0.4993, 0.0506], ["Si", 0.4977, 0.8328, 0.0521], ["Si", 0.4999, 0.3329, 0.0509], ["Si", 0.6665, 0.6651, 0.0527], ["Si", 0.8344, 0.0011, 0.0525], ["Si", 0.6661, 0.1668, 0.0509], ["Si", 0.8336, 0.5008, 0.0507], ["Si", 0.0008, 0.8338, 0.0517], ["Si", 0.9997, 0.3341, 0.0505], ["C", 0.1667, 0.5, 0.0641], ["C", 0.3333, 0.8333, 0.0641], ["C", 0.1667, 1.0, 0.0641], ["C", 0.3333, 0.3333, 0.0641], ["C", 0.5, 0.6667, 0.0641], ["C", 0.5, 0.1667, 0.0641], ["C", 0.6667, 0.5, 0.0641], ["C", 0.8333, 0.8333, 0.0641], ["C", 0.6667, 1.0, 0.0641], ["C", 0.8333, 0.3333, 0.0641], ["C", 0.0, 0.6667, 0.0641], ["C", 0.0, 0.1667, 0.0641], ["Si", 0.1667, 0.5, 0.1027], ["Si", 0.3333, 0.8333, 0.1027], ["Si", 0.1667, 1.0, 0.1027], ["Si", 0.3333, 0.3333, 0.1027], ["Si", 0.5, 0.6667, 0.1027], ["Si", 0.5, 0.1667, 0.1027], ["Si", 0.6667, 0.5, 0.1027], ["Si", 0.8333, 0.8333, 0.1027], ["Si", 0.6667, 1.0, 0.1027], ["Si", 0.8333, 0.3333, 0.1027], ["Si", 0.0, 0.6667, 0.1027], ["Si", 0.0, 0.1667, 0.1027], ["C", 0.1667, 0.6667, 0.1155], ["C", 0.3333, 0.0, 0.1155], ["C", 0.1667, 0.1667, 0.1155], ["C", 0.3333, 0.5, 0.1155], ["C", 0.5, 0.8333, 0.1155], ["C", 0.5, 0.3333, 0.1155], ["C", 0.6667, 0.6667, 0.1155], ["C", 0.8333, 0.0, 0.1155], ["C", 0.6667, 0.1667, 0.1155], ["C", 0.8333, 0.5, 0.1155], ["C", 0.0, 0.8333, 0.1155], ["C", 0.0, 0.3333, 0.1155], ["Si", 0.1667, 0.6667, 0.154], ["Si", 0.3333, 0.0, 0.154], ["Si", 0.1667, 0.1667, 0.154], ["Si", 0.3333, 0.5, 0.154], ["Si", 0.5, 0.8333, 0.154], ["Si", 0.5, 0.3333, 0.154], ["Si", 0.6667, 0.6667, 0.154], ["Si", 0.8333, 0.0, 0.154], ["Si", 0.6667, 0.1667, 0.154], ["Si", 0.8333, 0.5, 0.154], ["Si", 0.0, 0.8333, 0.154], ["Si", 0.0, 0.3333, 0.154], ["C", 1.0, 0.5, 0.1668], ["C", 0.1667, 0.8333, 0.1668], ["C", 0.0, 0.0, 0.1668], ["C", 0.1667, 0.3333, 0.1668], ["C", 0.3333, 0.6667, 0.1668], ["C", 0.3333, 0.1667, 0.1668], ["C", 0.5, 0.5, 0.1668], ["C", 0.6667, 0.8333, 0.1668], ["C", 0.5, 1.0, 0.1668], ["C", 0.6667, 0.3333, 0.1668], ["C", 0.8333, 0.6667, 0.1668], ["C", 0.8333, 0.1667, 0.1668], ["Si", 1.0, 0.5, 0.2054], ["Si", 0.1667, 0.8333, 0.2054], ["Si", 0.0, 0.0, 0.2054], ["Si", 0.1667, 0.3333, 0.2054], ["Si", 0.3333, 0.6667, 0.2054], ["Si", 0.3333, 0.1667, 0.2054], ["Si", 0.5, 0.5, 0.2054], ["Si", 0.6667, 0.8333, 0.2054], ["Si", 0.5, 1.0, 0.2054], ["Si", 0.6667, 0.3333, 0.2054], ["Si", 0.8333, 0.6667, 0.2054], ["Si", 0.8333, 0.1667, 0.2054], ["C", 0.1667, 0.6667, 0.2182], ["C", 0.3333, 0.0, 0.2182], ["C", 0.1667, 0.1667, 0.2182], ["C", 0.3333, 0.5, 0.2182], ["C", 0.5, 0.8333, 0.2182], ["C", 0.5, 0.3333, 0.2182], ["C", 0.6667, 0.6667, 0.2182], ["C", 0.8333, 0.0, 0.2182], ["C", 0.6667, 0.1667, 0.2182], ["C", 0.8333, 0.5, 0.2182], ["C", 0.0, 0.8333, 0.2182], ["C", 0.0, 0.3333, 0.2182], ["H", 0.1667, 0.6667, 0.24], ["H", 0.3333, 0.0, 0.24], ["H", 0.1667, 0.1667, 0.24], ["H", 0.3333, 0.5, 0.24], ["H", 0.5, 0.8333, 0.24], ["H", 0.5, 0.3333, 0.24], ["H", 0.6667, 0.6667, 0.24], ["H", 0.8333, 0.0, 0.24], ["H", 0.6667, 0.1667, 0.24], ["H", 0.8333, 0.5, 0.24], ["H", 0.0, 0.8333, 0.24], ["H", 0.0, 0.3333, 0.24], ["Sr", 0.0138, 0.5095, 0.6839], ["O", 0.2677, 0.9154, 0.652], ["O", 0.0409, 0.2181, 0.8424], ["Sr", 0.2073, 0.4418, 0.8653], ["Sr", 0.4749, 0.6603, 0.6239], ["La", 0.1429, 0.7099, 0.6227], ["Sr", 0.6062, 0.5397, 0.8135], ["O", 0.8391, 0.6745, 0.5937], ["O", 0.5639, 0.6965, 0.7821], ["O", 0.5791, 0.5244, 0.9091], ["O", 0.44, 0.0749, 0.7603], ["O", 0.8165, 0.3082, 0.6568], ["O", 0.6053, 0.9199, 0.8619], ["O", 0.9719, 0.6509, 0.9066], ["O", 0.9038, 0.7018, 0.6557], ["O", 0.7925, 0.3038, 0.9052], ["Sr", 0.8491, 0.8808, 0.6224], ["La", 0.6245, 0.8709, 0.815], ["O", 0.0027, 0.5201, 0.9649], ["O", 0.3298, 0.6654, 0.9653], ["O", 0.015, 0.7083, 0.7152], ["La", 0.1525, 0.1163, 0.9342], ["O", 0.8282, 0.7062, 0.9678], ["La", 0.7691, 0.6745, 0.6929], ["O", 0.6719, 0.3266, 0.9658], ["La", 0.8564, 0.4725, 0.867], ["Sr", 0.4703, 0.3045, 0.7521], ["O", 0.0479, 0.3206, 0.7058], ["La", 0.2674, 0.1187, 0.6163], ["O", 0.0013, 0.5017, 0.5943], ["Sr", 0.8193, 0.8328, 0.7619], ["O", 0.4191, 0.8762, 0.8142], ["Sr", 0.2087, 0.8816, 0.751], ["O", 0.8204, 0.6256, 0.7837], ["Sr", 0.824, 0.0967, 0.6822], ["Sr", 0.4277, 0.8498, 0.6759], ["O", 0.5663, 0.5471, 0.6633], ["O", 0.5973, 0.0582, 0.7006], ["Sr", 0.2829, 0.3709, 0.6772], ["O", 0.6679, 0.321, 0.5922], ["O", 0.8876, 0.9394, 0.7131], ["La", 0.7468, 0.5272, 0.9363], ["O", 0.8944, 0.9589, 0.9068], ["Sr", 0.6441, 0.0683, 0.748], ["La", 0.8872, 0.5152, 0.7518], ["La", 0.0147, 0.8591, 0.8816], ["O", 0.1537, 0.3238, 0.7766], ["O", 0.1643, 0.325, 0.9654], ["La", 0.1999, 0.7433, 0.9331], ["O", 0.9927, 0.0043, 0.9679], ["O", 0.6578, 0.8278, 0.5926], ["O", 0.4967, 0.9795, 0.9656], ["O", 0.4754, 0.0, 0.5911], ["Sr", 0.1155, 0.9595, 0.6831], ["O", 0.1781, 0.8744, 0.5912], ["O", 0.765, 0.278, 0.8395], ["O", 0.8211, 0.6711, 0.8509], ["O", 0.0983, 0.5958, 0.8476], ["Sr", 0.7599, 0.8922, 0.9482], ["O", 0.1207, 0.1456, 0.6507], ["Sr", 0.364, 0.5057, 0.9341], ["O", 0.4347, 0.6131, 0.8387], ["Sr", 0.3002, 0.5873, 0.7914], ["La", 0.0305, 0.7446, 0.812], ["O", 0.7928, 0.0277, 0.7828], ["O", 0.2311, 0.5818, 0.6559], ["Sr", 0.8354, 0.127, 0.8737], ["La", 0.6366, 0.1165, 0.6232], ["Sr", 0.548, 0.1593, 0.8072], ["O", 0.7583, 0.2968, 0.7712], ["O", 0.0684, 0.9403, 0.781], ["La", 0.9609, 0.3244, 0.9376], ["La", 0.076, 0.1875, 0.7387], ["O", 0.3128, 0.6734, 0.5935], ["Sr", 0.9285, 0.2721, 0.8037], ["O", 0.2364, 0.9672, 0.9105], ["O", 0.6893, 0.4631, 0.7188], ["Sr", 0.0329, 0.3239, 0.6214], ["Sr", 0.5095, 0.1416, 0.9344], ["O", 0.8306, 0.1606, 0.5938], ["O", 0.5305, 0.5172, 0.9669], ["O", 0.6444, 0.9188, 0.6495], ["Sr", 0.5957, 0.7001, 0.8779], ["O", 0.1613, 0.8508, 0.9677], ["O", 0.131, 0.3068, 0.91], ["Sr", 0.184, 0.1492, 0.8128], ["O", 0.1135, 0.6508, 0.7773], ["O", 0.4414, 0.302, 0.802], ["La", 0.3386, 0.8138, 0.8587], ["O", 0.0259, 0.0195, 0.5919], ["O", 0.5172, 0.4983, 0.5941], ["La", 0.6849, 0.4832, 0.6248], ["O", 0.2731, 0.2034, 0.7155], ["O", 0.1682, 0.9249, 0.8447], ["O", 0.3383, 0.6771, 0.8981], ["O", 0.3413, 0.1738, 0.9652], ["O", 0.2021, 0.3235, 0.5928], ["Sr", 0.5827, 0.2617, 0.6853], ["O", 0.8195, 0.1367, 0.9664], ["O", 0.4924, 0.2386, 0.6395]]}, "structure_after_r2scan": {"lattice_angstrom": [[9.228, 5.328, 0.0], [-9.228, 5.328, 0.0], [0.0, 0.0, 49.042]], "sites_fractional": [["Si", 0.9978, 0.4954, 0.5602], ["Si", 0.1633, 0.8358, 0.5581], ["Si", 0.0019, 0.9998, 0.5592], ["Si", 0.1764, 0.3349, 0.5602], ["Si", 0.3288, 0.6683, 0.5603], ["Si", 0.3347, 0.1672, 0.5494], ["Si", 0.5034, 0.5017, 0.5604], ["Si", 0.6633, 0.8305, 0.5599], ["Si", 0.4961, 0.9985, 0.5583], ["Si", 0.6699, 0.3285, 0.559], ["Si", 0.8333, 0.6657, 0.5602], ["Si", 0.8342, 0.1626, 0.5597], ["C", 0.1629, 0.6664, 0.5467], ["C", 0.3316, 0.9987, 0.5443], ["C", 0.1672, 0.1667, 0.5451], ["C", 0.3371, 0.5036, 0.5471], ["C", 0.4972, 0.8323, 0.5465], ["C", 0.5033, 0.3344, 0.5463], ["C", 0.6674, 0.6657, 0.5465], ["C", 0.8334, 0.9974, 0.5467], ["C", 0.6673, 0.1631, 0.5459], ["C", 0.8331, 0.4982, 0.5467], ["C", 0.9975, 0.8324, 0.5458], ["C", 0.0035, 0.3312, 0.5474], ["Si", 0.1652, 0.666, 0.508], ["Si", 0.3328, 0.999, 0.506], ["Si", 0.1657, 0.1665, 0.5064], ["Si", 0.3343, 0.5017, 0.5083], ["Si", 0.4998, 0.8328, 0.508], ["Si", 0.5014, 0.3346, 0.5067], ["Si", 0.6667, 0.6668, 0.5081], ["Si", 0.8328, 0.9988, 0.5081], ["Si", 0.6678, 0.1659, 0.5077], ["Si", 0.8339, 0.4999, 0.5081], ["Si", 0.9983, 0.8321, 0.5077], ["Si", 0.0009, 0.3333, 0.5084], ["C", 0.1667, 0.5, 0.4947], ["C", 0.3333, 0.8333, 0.4947], ["C", 0.1667, 1.0, 0.4947], ["C", 0.3333, 0.3333, 0.4947], ["C", 0.5, 0.6667, 0.4947], ["C", 0.5, 0.1667, 0.4947], ["C", 0.6667, 0.5, 0.4947], ["C", 0.8333, 0.8333, 0.4947], ["C", 0.6667, 1.0, 0.4947], ["C", 0.8333, 0.3333, 0.4947], ["C", 0.0, 0.6667, 0.4947], ["C", 0.0, 0.1667, 0.4947], ["Si", 0.1667, 0.5, 0.4561], ["Si", 0.3333, 0.8333, 0.4561], ["Si", 0.1667, 1.0, 0.4561], ["Si", 0.3333, 0.3333, 0.4561], ["Si", 0.5, 0.6667, 0.4561], ["Si", 0.5, 0.1667, 0.4561], ["Si", 0.6667, 0.5, 0.4561], ["Si", 0.8333, 0.8333, 0.4561], ["Si", 0.6667, 1.0, 0.4561], ["Si", 0.8333, 0.3333, 0.4561], ["Si", 0.0, 0.6667, 0.4561], ["Si", 0.0, 0.1667, 0.4561], ["C", 0.1667, 0.6667, 0.4433], ["C", 0.3333, 0.0, 0.4433], ["C", 0.1667, 0.1667, 0.4433], ["C", 0.3333, 0.5, 0.4433], ["C", 0.5, 0.8333, 0.4433], ["C", 0.5, 0.3333, 0.4433], ["C", 0.6667, 0.6667, 0.4433], ["C", 0.8333, 0.0, 0.4433], ["C", 0.6667, 0.1667, 0.4433], ["C", 0.8333, 0.5, 0.4433], ["C", 0.0, 0.8333, 0.4433], ["C", 0.0, 0.3333, 0.4433], ["Si", 0.1667, 0.6667, 0.4048], ["Si", 0.3333, 0.0, 0.4048], ["Si", 0.1667, 0.1667, 0.4048], ["Si", 0.3333, 0.5, 0.4048], ["Si", 0.5, 0.8333, 0.4048], ["Si", 0.5, 0.3333, 0.4048], ["Si", 0.6667, 0.6667, 0.4048], ["Si", 0.8333, 0.0, 0.4048], ["Si", 0.6667, 0.1667, 0.4048], ["Si", 0.8333, 0.5, 0.4048], ["Si", 0.0, 0.8333, 0.4048], ["Si", 0.0, 0.3333, 0.4048], ["C", 1.0, 0.5, 0.392], ["C", 0.1667, 0.8333, 0.392], ["C", 0.0, 0.0, 0.392], ["C", 0.1667, 0.3333, 0.392], ["C", 0.3333, 0.6667, 0.392], ["C", 0.3333, 0.1667, 0.392], ["C", 0.5, 0.5, 0.392], ["C", 0.6667, 0.8333, 0.392], ["C", 0.5, 1.0, 0.392], ["C", 0.6667, 0.3333, 0.392], ["C", 0.8333, 0.6667, 0.392], ["C", 0.8333, 0.1667, 0.392], ["Si", 1.0, 0.5, 0.3534], ["Si", 0.1667, 0.8333, 0.3534], ["Si", 0.0, 0.0, 0.3534], ["Si", 0.1667, 0.3333, 0.3534], ["Si", 0.3333, 0.6667, 0.3534], ["Si", 0.3333, 0.1667, 0.3534], ["Si", 0.5, 0.5, 0.3534], ["Si", 0.6667, 0.8333, 0.3534], ["Si", 0.5, 1.0, 0.3534], ["Si", 0.6667, 0.3333, 0.3534], ["Si", 0.8333, 0.6667, 0.3534], ["Si", 0.8333, 0.1667, 0.3534], ["C", 0.1667, 0.6667, 0.3406], ["C", 0.3333, 0.0, 0.3406], ["C", 0.1667, 0.1667, 0.3406], ["C", 0.3333, 0.5, 0.3406], ["C", 0.5, 0.8333, 0.3406], ["C", 0.5, 0.3333, 0.3406], ["C", 0.6667, 0.6667, 0.3406], ["C", 0.8333, 0.0, 0.3406], ["C", 0.6667, 0.1667, 0.3406], ["C", 0.8333, 0.5, 0.3406], ["C", 0.0, 0.8333, 0.3406], ["C", 0.0, 0.3333, 0.3406], ["H", 0.1667, 0.6667, 0.3188], ["H", 0.3333, 0.0, 0.3188], ["H", 0.1667, 0.1667, 0.3188], ["H", 0.3333, 0.5, 0.3188], ["H", 0.5, 0.8333, 0.3188], ["H", 0.5, 0.3333, 0.3188], ["H", 0.6667, 0.6667, 0.3188], ["H", 0.8333, 0.0, 0.3188], ["H", 0.6667, 0.1667, 0.3188], ["H", 0.8333, 0.5, 0.3188], ["H", 0.0, 0.8333, 0.3188], ["H", 0.0, 0.3333, 0.3188], ["Si", 0.9999, 0.504, 0.9982], ["Si", 0.1672, 0.8396, 0.9996], ["Si", 0.999, 0.9987, 0.0007], ["Si", 0.1647, 0.3301, 0.9988], ["Si", 0.3298, 0.662, 0.9979], ["Si", 0.338, 0.1695, 0.9988], ["Si", 0.5033, 0.5029, 0.9992], ["Si", 0.6632, 0.8311, 0.0107], ["Si", 0.4991, 0.9973, 0.9983], ["Si", 0.6671, 0.3322, 0.9992], ["Si", 0.8364, 0.6752, 0.0001], ["Si", 0.8271, 0.1621, 0.9996], ["C", 0.167, 0.6689, 0.0116], ["C", 0.3362, 0.0024, 0.0123], ["C", 0.1674, 0.1657, 0.0122], ["C", 0.3326, 0.4982, 0.0117], ["C", 0.4953, 0.8299, 0.0128], ["C", 0.5022, 0.3357, 0.0122], ["C", 0.6671, 0.6664, 0.0143], ["C", 0.8322, 0.9997, 0.0138], ["C", 0.6644, 0.1647, 0.0125], ["C", 0.8332, 0.5031, 0.0116], ["C", 0.0011, 0.8357, 0.0137], ["C", 0.9972, 0.3327, 0.0112], ["Si", 0.1663, 0.6665, 0.0504], ["Si", 0.3342, 0.0012, 0.0507], ["Si", 0.1676, 0.1664, 0.0508], ["Si", 0.3324, 0.4989, 0.0505], ["Si", 0.4975, 0.8325, 0.0521], ["Si", 0.4998, 0.3332, 0.0507], ["Si", 0.6666, 0.6652, 0.0527], ["Si", 0.8343, 0.001, 0.0526], ["Si", 0.6659, 0.1668, 0.0509], ["Si", 0.8338, 0.5007, 0.0506], ["Si", 0.0009, 0.8337, 0.0515], ["Si", 0.9992, 0.3338, 0.0504], ["C", 0.1667, 0.5, 0.0641], ["C", 0.3333, 0.8333, 0.0641], ["C", 0.1667, 1.0, 0.0641], ["C", 0.3333, 0.3333, 0.0641], ["C", 0.5, 0.6667, 0.0641], ["C", 0.5, 0.1667, 0.0641], ["C", 0.6667, 0.5, 0.0641], ["C", 0.8333, 0.8333, 0.0641], ["C", 0.6667, 1.0, 0.0641], ["C", 0.8333, 0.3333, 0.0641], ["C", 0.0, 0.6667, 0.0641], ["C", 0.0, 0.1667, 0.0641], ["Si", 0.1667, 0.5, 0.1027], ["Si", 0.3333, 0.8333, 0.1027], ["Si", 0.1667, 1.0, 0.1027], ["Si", 0.3333, 0.3333, 0.1027], ["Si", 0.5, 0.6667, 0.1027], ["Si", 0.5, 0.1667, 0.1027], ["Si", 0.6667, 0.5, 0.1027], ["Si", 0.8333, 0.8333, 0.1027], ["Si", 0.6667, 1.0, 0.1027], ["Si", 0.8333, 0.3333, 0.1027], ["Si", 0.0, 0.6667, 0.1027], ["Si", 0.0, 0.1667, 0.1027], ["C", 0.1667, 0.6667, 0.1155], ["C", 0.3333, 0.0, 0.1155], ["C", 0.1667, 0.1667, 0.1155], ["C", 0.3333, 0.5, 0.1155], ["C", 0.5, 0.8333, 0.1155], ["C", 0.5, 0.3333, 0.1155], ["C", 0.6667, 0.6667, 0.1155], ["C", 0.8333, 0.0, 0.1155], ["C", 0.6667, 0.1667, 0.1155], ["C", 0.8333, 0.5, 0.1155], ["C", 0.0, 0.8333, 0.1155], ["C", 0.0, 0.3333, 0.1155], ["Si", 0.1667, 0.6667, 0.154], ["Si", 0.3333, 0.0, 0.154], ["Si", 0.1667, 0.1667, 0.154], ["Si", 0.3333, 0.5, 0.154], ["Si", 0.5, 0.8333, 0.154], ["Si", 0.5, 0.3333, 0.154], ["Si", 0.6667, 0.6667, 0.154], ["Si", 0.8333, 0.0, 0.154], ["Si", 0.6667, 0.1667, 0.154], ["Si", 0.8333, 0.5, 0.154], ["Si", 0.0, 0.8333, 0.154], ["Si", 0.0, 0.3333, 0.154], ["C", 1.0, 0.5, 0.1668], ["C", 0.1667, 0.8333, 0.1668], ["C", 0.0, 0.0, 0.1668], ["C", 0.1667, 0.3333, 0.1668], ["C", 0.3333, 0.6667, 0.1668], ["C", 0.3333, 0.1667, 0.1668], ["C", 0.5, 0.5, 0.1668], ["C", 0.6667, 0.8333, 0.1668], ["C", 0.5, 1.0, 0.1668], ["C", 0.6667, 0.3333, 0.1668], ["C", 0.8333, 0.6667, 0.1668], ["C", 0.8333, 0.1667, 0.1668], ["Si", 1.0, 0.5, 0.2054], ["Si", 0.1667, 0.8333, 0.2054], ["Si", 0.0, 0.0, 0.2054], ["Si", 0.1667, 0.3333, 0.2054], ["Si", 0.3333, 0.6667, 0.2054], ["Si", 0.3333, 0.1667, 0.2054], ["Si", 0.5, 0.5, 0.2054], ["Si", 0.6667, 0.8333, 0.2054], ["Si", 0.5, 1.0, 0.2054], ["Si", 0.6667, 0.3333, 0.2054], ["Si", 0.8333, 0.6667, 0.2054], ["Si", 0.8333, 0.1667, 0.2054], ["C", 0.1667, 0.6667, 0.2182], ["C", 0.3333, 0.0, 0.2182], ["C", 0.1667, 0.1667, 0.2182], ["C", 0.3333, 0.5, 0.2182], ["C", 0.5, 0.8333, 0.2182], ["C", 0.5, 0.3333, 0.2182], ["C", 0.6667, 0.6667, 0.2182], ["C", 0.8333, 0.0, 0.2182], ["C", 0.6667, 0.1667, 0.2182], ["C", 0.8333, 0.5, 0.2182], ["C", 0.0, 0.8333, 0.2182], ["C", 0.0, 0.3333, 0.2182], ["H", 0.1667, 0.6667, 0.24], ["H", 0.3333, 0.0, 0.24], ["H", 0.1667, 0.1667, 0.24], ["H", 0.3333, 0.5, 0.24], ["H", 0.5, 0.8333, 0.24], ["H", 0.5, 0.3333, 0.24], ["H", 0.6667, 0.6667, 0.24], ["H", 0.8333, 0.0, 0.24], ["H", 0.6667, 0.1667, 0.24], ["H", 0.8333, 0.5, 0.24], ["H", 0.0, 0.8333, 0.24], ["H", 0.0, 0.3333, 0.24], ["Sr", 0.9997, 0.4751, 0.6851], ["O", 0.2502, 0.8979, 0.651], ["O", 0.9891, 0.1498, 0.8438], ["Sr", 0.1691, 0.3726, 0.8663], ["Sr", 0.4644, 0.6443, 0.6234], ["La", 0.1283, 0.6865, 0.6214], ["Sr", 0.5583, 0.4683, 0.8139], ["O", 0.8363, 0.6664, 0.5936], ["O", 0.5094, 0.6237, 0.782], ["O", 0.5448, 0.4567, 0.9086], ["O", 0.3973, 0.0013, 0.7612], ["O", 0.8025, 0.2828, 0.658], ["O", 0.5416, 0.855, 0.8616], ["O", 0.9447, 0.6105, 0.9056], ["O", 0.8802, 0.686, 0.6553], ["O", 0.7676, 0.2479, 0.9058], ["Sr", 0.846, 0.8681, 0.6218], ["La", 0.5586, 0.7903, 0.8158], ["O", 0.0004, 0.5107, 0.9645], ["O", 0.33, 0.6602, 0.9648], ["O", 0.9898, 0.6686, 0.7139], ["La", 0.1545, 0.0781, 0.9367], ["O", 0.8291, 0.7008, 0.9676], ["La", 0.744, 0.6403, 0.6933], ["O", 0.6713, 0.3255, 0.966], ["La", 0.8202, 0.4178, 0.8675], ["Sr", 0.4457, 0.2381, 0.7529], ["O", 0.034, 0.2824, 0.7056], ["La", 0.2599, 0.0865, 0.6185], ["O", 0.9952, 0.4878, 0.5936], ["Sr", 0.7744, 0.7759, 0.7637], ["O", 0.347, 0.7871, 0.8144], ["Sr", 0.1645, 0.814, 0.7522], ["O", 0.7745, 0.5639, 0.784], ["Sr", 0.8003, 0.064, 0.6831], ["Sr", 0.4087, 0.826, 0.6742], ["O", 0.5465, 0.519, 0.6634], ["O", 0.5731, 0.0258, 0.7008], ["Sr", 0.2641, 0.3296, 0.6792], ["O", 0.6673, 0.3165, 0.5919], ["O", 0.8496, 0.899, 0.7151], ["La", 0.7319, 0.5195, 0.9368], ["O", 0.7939, 0.8537, 0.9035], ["Sr", 0.6059, 0.0059, 0.7483], ["La", 0.8424, 0.4579, 0.7517], ["La", 0.9738, 0.8141, 0.8816], ["O", 0.0973, 0.2545, 0.7788], ["O", 0.158, 0.3188, 0.9657], ["La", 0.1794, 0.7166, 0.9342], ["O", 0.9777, 0.9954, 0.9677], ["O", 0.6534, 0.8232, 0.5927], ["O", 0.5005, 0.9779, 0.9658], ["O", 0.4682, 0.0011, 0.5906], ["Sr", 0.0906, 0.9168, 0.6839], ["O", 0.1713, 0.8614, 0.5911], ["O", 0.7122, 0.2195, 0.8405], ["O", 0.7878, 0.6168, 0.8506], ["O", 0.0533, 0.522, 0.846], ["Sr", 0.7347, 0.8727, 0.9498], ["O", 0.1134, 0.1124, 0.6515], ["Sr", 0.3473, 0.4755, 0.9351], ["O", 0.3972, 0.5408, 0.84], ["Sr", 0.2435, 0.5152, 0.7936], ["La", 0.9872, 0.6795, 0.8122], ["O", 0.7331, 0.96, 0.786], ["O", 0.2113, 0.5608, 0.6551], ["Sr", 0.7763, 0.0616, 0.8738], ["La", 0.6365, 0.1048, 0.622], ["Sr", 0.4901, 0.0797, 0.8089], ["O", 0.7043, 0.2358, 0.7699], ["O", 0.0234, 0.8758, 0.7814], ["La", 0.9597, 0.3072, 0.9369], ["La", 0.0471, 0.1377, 0.7387], ["O", 0.3101, 0.6698, 0.5933], ["Sr", 0.8743, 0.2071, 0.8049], ["O", 0.2009, 0.9208, 0.9086], ["O", 0.6595, 0.4244, 0.7185], ["Sr", 0.0299, 0.3091, 0.6216], ["Sr", 0.5272, 0.1421, 0.9337], ["O", 0.8301, 0.1563, 0.5932], ["O", 0.5325, 0.5284, 0.9668], ["O", 0.6278, 0.8993, 0.6491], ["Sr", 0.5691, 0.6476, 0.8788], ["O", 0.1618, 0.8567, 0.9669], ["O", 0.1035, 0.241, 0.911], ["Sr", 0.1332, 0.0842, 0.8129], ["O", 0.063, 0.58, 0.7766], ["O", 0.3929, 0.2294, 0.8018], ["La", 0.2806, 0.747, 0.8603], ["O", 0.0256, 0.0161, 0.5919], ["O", 0.516, 0.4944, 0.5936], ["La", 0.6739, 0.471, 0.6244], ["O", 0.2454, 0.1557, 0.7161], ["O", 0.1248, 0.8628, 0.8444], ["O", 0.275, 0.6077, 0.9], ["O", 0.3479, 0.1763, 0.9652], ["O", 0.2009, 0.3252, 0.5925], ["Sr", 0.5669, 0.2321, 0.6845], ["O", 0.814, 0.1331, 0.9666], ["O", 0.4877, 0.2192, 0.6385]]}, "definitions": "The barrier for holes is the channel's valence edge less the insulator's, and that for electrons is the insulator's conduction edge less the channel's. By our own rule, the glass's valence edge passes over one filled level for every 20 anions, which in oxides usually puts it 0.2 to 0.7 eV under the highest, and with nitrogen can put it further. Its conduction edge passes over up to as many empty levels that are spread over fewer than ten atoms.", "run_times": ["r²SCAN and HSE06 on the channel's crystal (8 atoms): 8 s on 16 vCPUs (Intel Xeon).", "melt, quench and vibrations of the glass with PET-MAD, 6 runs (99 atoms): 1,492 to 2,119 s each on 4 vCPUs (AMD EPYC).", "r²SCAN relaxation of the glass in the DFT code, 6 runs (99 atoms): 334 to 785 s each on 16 vCPUs (AMD EPYC, Intel Xeon).", "levels of the glass in the DFT code, once with HSE06 and twice with dielectric-dependent PBE0, 6 runs (99 atoms): 349 to 978 s each on 16 vCPUs (AMD EPYC, Intel Xeon).", "melt and quench of the insulator on the channel with PET-MAD, 10 runs (268 atoms): 1,048 to 1,860 s each on 16 vCPUs (AMD EPYC).", "r²SCAN relaxation of the stack in the DFT code, 10 runs (364 atoms): 319 to 863 s each on 16 vCPUs (Intel Xeon)."]}